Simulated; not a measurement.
{"formula": "Rb2TlUCl8", "space_group": "P2/m", "property": "electric field gradients and quadrupole couplings", "method": {"name": "r²SCAN+U (U = 1 eV on uranium)", "program": "dft", "known_error": "In our tests on 74 crystals, none a known magnet or with a U, 83 quadrupole couplings lay typically 10% from the measured ones, but small ones can be far off, and in four salts with nearly degenerate d orbitals Fe's Mössbauer splittings were mostly 1.6 to 3 times too large."}, "notes": ["The gradients are for atoms at rest. Vzz is the tensor's principal value of largest size. A coupling is the size of eQVzz/h, for the isotope's tabulated quadrupole moment Q (Stone, IAEA, INDC(NDS)-0833, 2021). A site's number counts its element's sites in the structure's order.", "Spin–orbit coupling is left out, which can move the gradients at and beside Tl and U. In our tests it moved some heavy elements' by next to nothing, and Bi's in Bi₂Se₃ by over half.", "We haven't compared a gradient at Tl with measurement, so the known error doesn't cover it.", "The gradients are those of the magnetic state, whose order, uneven filling of the orbitals or slight distortion can give a site a gradient or an asymmetry that the structure's symmetry forbids. Where it makes a site's atoms differ, the largest is given. An NQR line leaves out the hyperfine field of that order, which would split it.", "The remaining notes are on the crystal's structure and ground state.", "The ground state's moments on uranium are the spins alone, without the orbital moments that spin–orbit coupling brings. The real moments on uranium, and their order, may be quite different, or they may vanish.", "In our tests on UO₂, CeO₂ and CeF₃, the gap in r²SCAN+U was about 1 to 3 eV too narrow (against the measured gaps in Chen and Kaltsoyannis, J. Phys. Chem. C 126, 11426, 2022; Lukens et al., Chemical Science, 2023; and Itoh et al., Journal of Luminescence, 2009).", "With spin–orbit coupling a gap in r²SCAN+U is usually too narrow, so it needn't be nearer the real one than the gap without.", "r²SCAN+U can choose the wrong magnetic order, or give one to a crystal that really has none."], "caution": "Some of these results are doubtful; see the notes after them.", "structure": {"cell": {"a": 6.078, "b": 9.667, "c": 7.835, "beta": 90.01}, "sites": [["Rb", "2i", 0, 0.2381, 0], ["Tl", "1g", 0.5, 0, 0.5], ["U", "1h", 0.5, 0.5, 0.5], ["Cl", "2m", 0.1444, 0, 0.2391], ["Cl", "2n", 0.275, 0.5, 0.2232], ["Cl", "4o", 0.2591, 0.312, 0.6235]], "relaxed_in": "r²SCAN+U (U = 1 eV on uranium)", "starting_structure": "a calculated one from the Alexandria database"}, "values": {"sites": {"Rb": {"Vzz_1e21_V_per_m2": 5.19, "asymmetry": 0.21, "isotope": "87Rb", "quadrupole_coupling_size_MHz": 16.7, "highest_NQR_line_MHz": 8.43}, "Tl": {"Vzz_1e21_V_per_m2": -30.9, "asymmetry": 0.11}, "U": {"Vzz_1e21_V_per_m2": null}, "Cl1": {"Vzz_1e21_V_per_m2": 1.97, "asymmetry": 0.37, "Vzz_axis": "at 15° to its shortest bond (to Tl)", "isotope": "35Cl", "quadrupole_coupling_size_MHz": 3.89, "highest_NQR_line_MHz": 1.99}, "Cl2": {"Vzz_1e21_V_per_m2": 6.37, "asymmetry": 0.1, "Vzz_axis": "towards a neighbouring U", "isotope": "35Cl", "quadrupole_coupling_size_MHz": 12.6, "highest_NQR_line_MHz": 6.3}, "Cl3": {"Vzz_1e21_V_per_m2": 5.38, "asymmetry": 0.24, "Vzz_axis": "towards a neighbouring U", "isotope": "35Cl", "quadrupole_coupling_size_MHz": 10.6, "highest_NQR_line_MHz": 5.36}}}, "ground_state": {"method": "r²SCAN+U", "program": "dft", "energy_above_hull_meV_per_atom": 102, "magnetic_order": "ferromagnetic", "kind_of_order_is_decided_in_this_method": false}, "notes_on_the_results": {"notes": ["In 10²¹ V/m², Vzz comes out as +7.83 (asymmetry 0.89) at U. That isn't given as a value, since the f shell may be partly filled, and this calculation can't be relied on for which of its orbitals are filled.", "By Löwdin's projections, Cl1's p orbital along the axis of Vzz holds 1.86 electrons, and the two across it 1.93 each on average; Cl2's p orbital along the axis of Vzz holds 1.71 electrons, and the two across it 1.84 each on average; Cl3's p orbital along the axis of Vzz holds 1.67 electrons, and the two across it 1.80 each on average. These counts move charge from anions to cations, so they compare only between sites with like neighbours, and to about 0.03 electron. In our tests an imbalance of under 0.2 electron followed the gradient poorly.", "Where the asymmetry is near 1, Vzz's sign and axis say little.", "The remaining notes are on the crystal's structure and ground state.", "The crystal's relaxation moved far from the starting structure.", "The magnetic order is undecided, since the lowest states are too close to rank with confidence.", "The electrons with a U may settle in several states, and this is the lowest that a search found in this cell."]}, "run_times": {"this_property": ["r²SCAN+U single point with electric field gradients (12 atoms, 90 k-points, spin-polarised): 43 s on 16 vCPUs (Intel Xeon).", "r²SCAN+U single point (12 atoms, 90 k-points, spin-polarised): 32 s on 16 vCPUs (Intel Xeon).", "Together these used 20 vCPU-minutes."]}}